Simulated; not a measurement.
{"material": "amorphous Ge₁₉Se₄₉S₃₂", "nominal_atomic_percent": {"Ge": 19.0, "S": 32.0, "Se": 49.0}, "how_its_cells_were_made": "A learned potential (a NEP) cooled 6 melts of about 100 atoms (starting temperature 1200 K) at 0.7 K/ps, under 0.3 GPa, and another, PET-MAD, annealed them. VASP, in r²SCAN+rVV10 without spin, then relaxed each glass's atoms and volume at 0 K. The melts were cooled under a load, which was chosen to bring six trial glasses near their measured densities. So fast a quench leaves more disorder than a real glass has, and the composition may really crystallise or unmix.", "cell": "Number 6 of 6. One cell's values scatter about the glass's.", "atoms_in_the_cell": {"Ge": 19, "S": 32, "Se": 49}, "structure": {"method": "A learned potential's quench, last relaxed in r²SCAN+rVV10 by our DFT code.", "cubic_cell_side_angstrom": 14.311, "positions_angstrom": {"Ge": [[7.58, 1.04, 10.67], [4.55, 5.74, 6.98], [5.54, 10.96, 0.29], [7.5, 13.19, 8.12], [11.66, 4.4, 0.12], [6.6, 6.84, 9.71], [8.65, 8.29, 8.22], [10.49, 6.42, 11.95], [12.5, 1.65, 6.18], [8.91, 6.23, 2.68], [9.82, 11.14, 6.48], [6.1, 6.9, 4.21], [3.77, 3.02, 5.93], [9.24, 14.04, 13.39], [7.71, 13.69, 5.35], [3.33, 11.6, 12.07], [13.05, 12.57, 6.38], [0.95, 1.76, 13.37], [0.73, 12.9, 11.42]], "S": [[8.97, 4.91, 11.29], [6.24, 12.4, 6.43], [9.46, 12.44, 4.69], [12.33, 13.81, 0.82], [11.02, 5.53, 3.04], [11.39, 2.82, 12.92], [5.76, 3.98, 6.34], [6.18, 4.12, 2.25], [10.12, 8.56, 11.44], [8.05, 6.13, 8.18], [9.19, 11.8, 8.52], [11.99, 10.65, 6.82], [5.19, 7.69, 6.07], [3.06, 3.95, 14.07], [2.23, 11.75, 6.1], [6.93, 9.05, 9.43], [7.95, 5.78, 4.63], [8.21, 0.73, 7.07], [13.39, 11.74, 10.38], [10.63, 6.39, 14.18], [3.7, 9.52, 11.21], [3.31, 2.29, 3.85], [12.53, 5.77, 11.28], [2.74, 13.0, 10.44], [1.97, 3.51, 12.38], [5.08, 12.52, 13.08], [6.55, 13.44, 10.09], [14.03, 9.79, 10.5], [9.77, 1.07, 10.18], [6.06, 9.02, 13.53], [7.01, 0.66, 3.68], [8.87, 8.45, 2.45]], "Se": [[0.04, 8.56, 0.71], [1.13, 7.48, 2.44], [4.62, 5.56, 2.87], [6.69, 8.81, 2.88], [10.59, 3.1, 6.06], [13.94, 0.66, 11.72], [2.71, 8.19, 12.57], [1.63, 9.24, 3.91], [4.62, 2.43, 10.83], [8.93, 9.0, 5.99], [3.91, 9.81, 3.62], [7.18, 6.05, 11.91], [3.44, 1.16, 7.39], [11.98, 3.7, 10.83], [14.28, 2.57, 1.08], [12.2, 8.77, 2.0], [7.63, 5.15, 0.96], [10.75, 8.58, 9.33], [10.95, 10.35, 0.57], [2.91, 2.55, 9.21], [2.65, 0.38, 14.27], [13.96, 4.82, 0.56], [13.02, 4.7, 8.04], [0.03, 9.09, 8.4], [5.32, 13.76, 2.91], [3.38, 10.61, 7.55], [11.78, 5.12, 6.08], [8.55, 11.75, 13.49], [2.43, 4.97, 6.27], [11.74, 14.17, 7.5], [10.84, 3.5, 2.18], [10.52, 13.7, 11.41], [14.27, 2.9, 7.19], [4.57, 7.63, 14.16], [0.84, 12.98, 7.35], [3.46, 0.12, 4.24], [6.62, 2.92, 9.67], [3.6, 11.12, 1.65], [4.42, 6.02, 9.33], [1.33, 11.62, 13.34], [13.76, 0.87, 4.31], [10.26, 0.18, 1.22], [7.47, 1.23, 13.05], [7.53, 11.79, 1.31], [12.27, 11.98, 13.89], [4.29, 2.14, 0.04], [12.56, 9.66, 4.04], [2.23, 8.57, 7.94], [13.09, 12.9, 4.04]]}}, "density": {"method": "The volume that VASP's r²SCAN+rVV10 gave after the learned potential's quench.", "known_error": "It was about 4% under the measured density in 32 chalcogenide glasses and films.", "g_per_cm3": 3.56}, "thermal_conductivity": {"method": "Calculated by the harmonic theory of Allen and Feldman, in r²SCAN+rVV10 without spin, by our plane-wave PAW DFT code. That relaxed the cell's atoms again at its volume, to 0.003 eV/Å, and found its force constants by perturbation theory, at 300 eV and Γ. They were interpolated to 4×4×4 wavevectors, with the long-ranged forces of the Born charges. A mode's diffusivity sums its couplings to the others by the heat flux, and we gave that sum's delta function a Gaussian's standard deviation of 0.48 meV, which is four spacings of the lower half of the modes. The modes have Bose–Einstein statistics, and the structure is frozen at every temperature. Anharmonicity, the long free paths of sound waves, any electrons' heat and a film's interfaces are left out.", "known_error": "It usually reads low, and it failed its check on changes. For about 35 chalcogenide glasses and films at room temperature, it gave a median of about 0.75 of the measured value, and 0.6 to 1.15 for eight in ten. Most bulk selenides read about 0.7, as did Ge₂Sb₂Te₅, the best-measured film, while one laboratory's films and two Te-rich glasses mostly read high. It followed the changes among bulk Ge–Ga–Se glasses, but among like tellurides it did worse than assuming none. Other temperatures are unchecked, and many such glasses soften or crystallise below 600 K.", "at_300_k_w_per_m_k": 0.108, "along_x_y_and_z_at_300_k_w_per_m_k": [0.113, 0.0992, 0.111], "by_temperature_w_per_m_k": {"100 K": 0.0977, "150 K": 0.103, "200 K": 0.106, "250 K": 0.107, "300 K": 0.108, "400 K": 0.109, "500 K": 0.109, "600 K": 0.109}}, "dielectric_response": {"method": "Perturbation theory in r²SCAN+rVV10 by our DFT code, on one shifted k-point, with the ions' part from the harmonic modes at Γ. One soft mode can dominate that part in a cell.", "known_error": "These weren't checked against measurements, and defect levels in a quenched cell's gap can inflate them. In 99 chalcogenide cells the electronic constant was a median 6% above that of a method in VASP, and the static one 9%. In this cell, the program warned that the k-points may be too few for this response.", "electronic_dielectric_constant": 5.62, "static_dielectric_constant": 7.23, "mean_born_charges_e": {"Ge": 2.32, "S": -0.97, "Se": -0.27}}, "run_times": ["r²SCAN+rVV10 relaxation, perturbation theory with a field and Allen–Feldman sums in our DFT code (100 atoms): 1,008 s on 16 vCPUs (AMD EPYC)."]}